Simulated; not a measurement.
{"formula": "Ni5Ga3Si2", "space_group": "Cmcm", "property": "orbital make-up of the electronic states", "method": {"name": "r²SCAN, with Löwdin's projections of the states", "program": "our DFT code", "known_error": "In our tests on 61 crystals, our DFT code and VASP agreed within 0.05 eV on a centre and 1 point on a share nine times in ten, but another choice of orbitals often changes a share by 10 to 60% of itself, and typically moves a centre by 0.1 eV, or by 0.3 for an early metal's d and 0.7 for a metal's p."}, "notes": ["Our DFT code projects the states on free atoms' orbitals, made orthogonal by Löwdin's method, and our own script averages over energy, so counts and shares are approximate.", "A shell's centre is the mean energy of the middle 80% of its filled states, over all its element's atoms, and its marks are the means around their 10% and 90% points. Its count includes its share of the bonds, so a formally empty shell has one too.", "Energies are from the Fermi level, and states are counted down to −12 eV, or −17 for Ga 4s, Ga 4p and Si 3p. A shell may have gaps between its marks, so its centre is a mean and needn't be a level. Weight in a distant band can pull a mark far out, and the centre too.", "Densities of states are of both spins, and are converged to about 5%, except beside narrow peaks and in dips. Those at the Fermi level are averaged over about 0.1 eV, so beside a steep edge they take in its tail.", "The rest of the states lies in shells that aren't named, such as most elements' outer s, or in no orbital, as between the atoms. Most metals' empty p shells aren't projected on, so their neighbours' counts and shares take in part of that weight."], "values": {"filled_shells": {"Ni 3d": {"electrons_per_atom": 8.9, "centre_eV": -2.45, "lower_mark_eV": -4.4, "upper_mark_eV": -1.1}, "Ga 4s": {"electrons_per_atom": 1.1, "centre_eV": -7.41, "lower_mark_eV": -10.9, "upper_mark_eV": -3.4}, "Ga 4p": {"electrons_per_atom": 2.3, "centre_eV": -4.64, "lower_mark_eV": -9.7, "upper_mark_eV": -1.2}, "Si 3p": {"electrons_per_atom": 2.9, "centre_eV": -4.51, "lower_mark_eV": -8.0, "upper_mark_eV": -1.2}}, "states_at_the_fermi_level_per_eV_per_atom": 0.34, "mean_states_per_eV_per_atom_in_ranges_from_the_fermi_level": {"−1.5 to 0 eV": 0.75, "−0.3 to 0 eV": 0.39, "0 to 0.3 eV": 0.31, "0 to 1.5 eV": 0.28}, "shares_at_the_fermi_level_percent": {"Ni 3d": 62, "Ga 4p": 16, "Si 3p": 12, "Ga 4s": 3, "the rest": 7}, "states_at_the_fermi_level_per_eV_per_atom_of_its_element": {"Ni 3d": 0.42, "Ga 4s": 0.033, "Ga 4p": 0.18, "Si 3p": 0.21}}, "structure": {"cell": {"a": 3.778, "b": 11.843, "c": 10.961}, "sites": [["Ni", "4c", 0, 0.339, 0.25], ["Ni", "8f", 0, 0.159, 0.1357], ["Ni", "8f", 0, 0.4802, 0.636], ["Ga", "4a", 0, 0, 0], ["Ga", "8f", 0, 0.3311, 0.0218], ["Si", "4c", 0, 0.7099, 0.25], ["Si", "4c", 0, 0.9631, 0.25]], "relaxed_in": "r²SCAN", "starting_structure": "a calculated one from the Open Quantum Materials Database"}, "ground_state": {"method": "r²SCAN", "program": "our DFT code", "energy_above_hull_meV_per_atom": 29, "magnetic_order": "none"}, "notes_on_the_results": {"notes": ["Within 1.5 eV of the Fermi level the density of states, per eV and atom and averaged over about 0.1 eV, is highest (2.29) at the lower end of that range. Within 1.5 eV of the Fermi level it is lowest (0.25) at +1.00 eV."]}, "run_times": {"this_property": ["Our DFT code, r²SCAN single point with density of states (20 atoms, 400 k-points, 1,944-point k-mesh for the density of states): 3.6 min on 16 vCPUs (Intel Xeon)."]}}